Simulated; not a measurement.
{"formula": "Si3N4", "crystal": "β-Si3N4", "space_group": "P6_3/m", "property": "how much a point defect lowers the lattice thermal conductivity", "of": {"defect": "Zr on Si's site", "site": "6h (0.1754, 0.406, 0.25)", "charge": 0, "unpaired_electrons": 0, "guest's_distance_from_that_site_in_r²SCAN_Å": 0.16, "masses_amu": {"Zr": 91.2, "Si": 28.1}, "1e20_per_cm3_as_percent_of_the_atoms": 0.1}, "series": ["Defects on Si's site in β-Si3N4, at a charge of 0, as scatterers of heat", "Zr on Si's site in β-Si3N4, at each charge, as a scatterer of heat", "Zr on Si's site in different crystals, at a charge of 0, as a scatterer of heat"], "method": {"programs": "VASP 6.6.1 for the forces, phono3py 4.13 for three-phonon scattering and the Boltzmann equation, FourPhonon 1.3 for four-phonon scattering, and our own scripts for the sum over the three lowest branches, isotope scattering (by Tamura's formula), relaxations, force constants and T-matrix", "steps": ["The defect's spin and starting structure were taken from a separate search of ours in VASP, among several structures.", "It was relaxed in r²SCAN in supercells of 84 and 210 sites, and from r²SCAN's structure in HSE06 and in PBEsol in 84, each at that method's own lattice constants. Its distances and stretching constants are given for the large supercell in r²SCAN, and for the small one in the other two.", "In each of those, force constants were calculated for the guest and its first neighbours, and for any far-moved or spin-bearing atoms and their neighbours, by moves of ±0.02 Å, with symmetry used for equivalent atoms. In r²SCAN's small supercell that was done for the nearest 17 atoms, out to about the second neighbours, and every method takes the outer ones' part from there. HSE06 and PBEsol take the change from the small supercell to the large one from r²SCAN. Further out, to about 9 Å, the change in the force constants comes from the defect's strain and the pure crystal's third-order constants.", "Each phonon's rate of scattering is the T-matrix's, which holds to all orders for one defect in an endless crystal (after Mingo and others, 2010). It's averaged over the defect's orientations, multiplied by the concentration, and added to the phonon's other rates. A rate that is given for a frequency is a weighted mean over the phonons within about 12% of it, each scaled to it as the fourth power (or within about 20% and as the square, for the pure crystal's). So near a sharp resonance it can be far from the rate at that very frequency. Mass and bonds interfere, so their separate parts don't add up to the whole. A resonance here is a frequency at which one scattering channel's phase shift rises through an odd multiple of π/2, where that channel scatters as strongly as it can. It may be sharp or very broad, and is counted only if the shift goes on by at least 0.1π before it falls back. The shifts are found with the crystal's spectrum smoothed over about 0.2% of its highest frequency, so a resonance that needs a sharper feature of that spectrum, such as a flat band's edge, isn't counted. In 200 tests on coarser grids of frequencies and wavevectors, 96% gave the same result within 3%. In the others the lowest resonance moved by up to 60%, or was found on only one grid.", "The pure crystal was relaxed in each method, at 0 K and with no thermal expansion. HSE06's was relaxed in r²SCAN with the hybrid's change in the forces and stress added, as found in a supercell of 84 atoms.", "Its harmonic force constants come from moving each atom by ±0.02 Å, in r²SCAN in a supercell of 210 atoms. HSE06's and PBEsol's are those, plus the method's own difference from r²SCAN in 84 atoms. Each supercell has one k-point, away from Γ, and a cutoff of 420 eV. The dipoles' long-range part has VASP's Born charges in PBEsol, and the electronic permittivity in r²SCAN from our DFT code. It's multiplied by 1.01 in HSE06 and 0.93 in PBEsol, as fitted to their distant force constants.", "Its third- and fourth-order constants were fitted to the forces in small, randomly shaken supercells, in r²SCAN and in PBEsol. HSE06 has no fit of its own. It takes r²SCAN's, with the third order multiplied by 1.01, the ratio of the two methods' cubic forces in one shaken supercell.", "The conductivity is the lattice's alone, with three-phonon, four-phonon and natural isotope scattering, and is a mean over directions unless one is named. Relaxation times were summed over a mesh of 1,701 wavevectors, except in the three lowest branches, which our own script summed over 6,000 distinct ones that crowd towards Γ. There the three- and four-phonon rates are interpolated, with the three-phonon ones near Γ calculated on meshes two and four times as fine. For longer waves than were calculated, both are taken to fall as the square of the frequency. What the full solution of the Boltzmann equation adds to the relaxation times' result was taken from a mesh of 275 wavevectors, and the tunnelling between branches was added."], "known_error": "This method missed our pass mark against measurements at 300 K. For 11 impurities that give few free carriers, r²SCAN's added thermal resistivity is typically off by a factor of 1.6, either way, where the mark was 1.5. The worst three are off by 2.5 to 3, and the conductivity itself typically by 22%. Of 21 pairs of their samples that differ clearly, 15 are in the right order. A twelfth impurity gave no result. The change in the force constants is cut off beyond the nearest atoms, in every method alike. Against r²SCAN's own forces for a frozen sound wave, on ten dopants, that put the bonds' part of the scattering off by about 10% in the middle of the acoustic band, and by a typical factor of 1.5 (2.7 at worst) at the lowest frequencies tested, either way. Against published calculations of 12 defects, r²SCAN's added resistivity is within 40% for nine. For three shallow dopants it's about two to four times smaller than theirs, which we haven't explained."}, "results": {"r²SCAN": {"mean_conductivity_at_300_K_W_per_m_K": {"pure": 208, "1e17 per cm³": 207, "1e18 per cm³": 197, "1e19 per cm³": 151, "1e20 per cm³": 72.4, "1e21 per cm³": 28.2}, "defects_per_cm3_that_lower_it_by": {"a tenth": 2.2e+18, "half": 3.8e+19}, "with_1e20_defects_per_cm3": {"fall_at_300_K_percent": 65, "added_thermal_resistivity_at_300_K_m_K_per_kW": 9.0, "conductivity_at_300_K_with_part_of_the_scattering_W_per_m_K": {"the change of mass alone": 107, "the change of the bonds alone": 96.2}, "other_conductivities_W_per_m_K": {"across c, at 300 K": {"pure": 143, "with_defects": 56.0}, "along c, at 300 K": {"pure": 337, "with_defects": 105}, "at 200 K": {"pure": 395, "with_defects": 103}, "at 400 K": {"pure": 137, "with_defects": 57.8}, "at 600 K": {"pure": 80.8, "with_defects": 42.4}, "with boundaries that limit free paths to 20 nm, at 300 K": {"pure": 25.1, "with_defects": 16.8}, "with boundaries that limit free paths to 100 nm, at 300 K": {"pure": 66.8, "with_defects": 28.9}, "with boundaries that limit free paths to 1000 nm, at 300 K": {"pure": 143, "with_defects": 42.6}}, "below_which_half_of_the_heat_is_carried_by_relaxation_times_at_300_K": {"frequency_THz": {"pure": 5.0}, "free_path_nm": {"pure": 260}}, "mean_scattering_rates_of_phonons_at_300_K_per_ns": {"2 THz": {"by_the_defects": 3.6, "by_their_mass_alone": 0.79, "by_their_bonds_alone": 1.4, "in_the_pure_crystal": 5.8}, "3 THz": {"by_the_defects": 84, "by_their_mass_alone": 6.8, "by_their_bonds_alone": 17, "in_the_pure_crystal": 13}, "4 THz": {"by_the_defects": 350, "by_their_mass_alone": 23, "by_their_bonds_alone": 37, "in_the_pure_crystal": 17}, "6 THz": {"by_the_defects": 150, "by_their_mass_alone": 150, "by_their_bonds_alone": 180, "in_the_pure_crystal": 37}, "8 THz": {"by_the_defects": 160, "by_their_mass_alone": 89, "by_their_bonds_alone": 150, "in_the_pure_crystal": 52}, "12 THz": {"by_the_defects": 130, "by_their_mass_alone": 59, "by_their_bonds_alone": 100, "in_the_pure_crystal": 86}}}, "lowest_resonance": {"frequency_THz": 4.0}, "the_guest's_neighbours": [{"to": "3 N", "distance_Å": 2.0, "stretching_constant_eV_per_Å2": 18.1}, {"to": "1 N", "distance_Å": 2.02, "stretching_constant_eV_per_Å2": 16.1}], "Si's_neighbours_in_the_pure_crystal": [{"to": "4 N", "distance_Å": 1.73, "stretching_constant_eV_per_Å2": 15.8}], "principal_stiffnesses_against_moving_that_atom_alone_eV_per_Å2": {"Zr": [26.2, 32.5, 39.8], "Si in the pure crystal": [33.6, 36.5, 38.8]}}, "HSE06": {"mean_conductivity_at_300_K_W_per_m_K": {"pure": 207, "1e17 per cm³": 206, "1e18 per cm³": 197, "1e19 per cm³": 150, "1e20 per cm³": 72.3, "1e21 per cm³": 28.1}, "defects_per_cm3_that_lower_it_by": {"a tenth": 2.2e+18, "half": 3.8e+19}, "with_1e20_defects_per_cm3": {"fall_at_300_K_percent": 65, "added_thermal_resistivity_at_300_K_m_K_per_kW": 9.0, "conductivity_at_300_K_with_part_of_the_scattering_W_per_m_K": {"the change of mass alone": 106, "the change of the bonds alone": 95.7}, "other_conductivities_W_per_m_K": {"across c, at 300 K": {"pure": 143, "with_defects": 55.9}, "along c, at 300 K": {"pure": 336, "with_defects": 105}, "at 200 K": {"pure": 391, "with_defects": 102}, "at 400 K": {"pure": 137, "with_defects": 58.0}, "at 600 K": {"pure": 81.0, "with_defects": 42.6}, "with boundaries that limit free paths to 20 nm, at 300 K": {"pure": 25.3, "with_defects": 17.0}, "with boundaries that limit free paths to 100 nm, at 300 K": {"pure": 67.2, "with_defects": 29.2}, "with boundaries that limit free paths to 1000 nm, at 300 K": {"pure": 143, "with_defects": 42.9}}, "below_which_half_of_the_heat_is_carried_by_relaxation_times_at_300_K": {"frequency_THz": {"pure": 5.0}, "free_path_nm": {"pure": 260}}, "mean_scattering_rates_of_phonons_at_300_K_per_ns": {"2 THz": {"by_the_defects": 3.6, "by_their_mass_alone": 0.78, "by_their_bonds_alone": 1.4, "in_the_pure_crystal": 6.0}, "3 THz": {"by_the_defects": 87, "by_their_mass_alone": 6.8, "by_their_bonds_alone": 18, "in_the_pure_crystal": 13}, "4 THz": {"by_the_defects": 360, "by_their_mass_alone": 23, "by_their_bonds_alone": 38, "in_the_pure_crystal": 17}, "6 THz": {"by_the_defects": 150, "by_their_mass_alone": 150, "by_their_bonds_alone": 180, "in_the_pure_crystal": 37}, "8 THz": {"by_the_defects": 160, "by_their_mass_alone": 88, "by_their_bonds_alone": 150, "in_the_pure_crystal": 53}, "12 THz": {"by_the_defects": 130, "by_their_mass_alone": 59, "by_their_bonds_alone": 100, "in_the_pure_crystal": 86}}}, "lowest_resonance": {"frequency_THz": 4.0}, "the_guest's_neighbours": [{"to": "3 N", "distance_Å": 1.99, "stretching_constant_eV_per_Å2": 18.2}, {"to": "1 N", "distance_Å": 2.01, "stretching_constant_eV_per_Å2": 16.1}], "Si's_neighbours_in_the_pure_crystal": [{"to": "4 N", "distance_Å": 1.73, "stretching_constant_eV_per_Å2": 16.1}], "principal_stiffnesses_against_moving_that_atom_alone_eV_per_Å2": {"Zr": [26.2, 33.0, 40.2], "Si in the pure crystal": [33.9, 37.0, 39.3]}}, "PBEsol": {"mean_conductivity_at_300_K_W_per_m_K": {"pure": 165, "1e17 per cm³": 164, "1e18 per cm³": 158, "1e19 per cm³": 124, "1e20 per cm³": 61.0, "1e21 per cm³": 23.7}, "defects_per_cm3_that_lower_it_by": {"a tenth": 2.7e+18, "half": 4.5e+19}, "with_1e20_defects_per_cm3": {"fall_at_300_K_percent": 63, "added_thermal_resistivity_at_300_K_m_K_per_kW": 10, "conductivity_at_300_K_with_part_of_the_scattering_W_per_m_K": {"the change of mass alone": 89.4, "the change of the bonds alone": 80.6}, "other_conductivities_W_per_m_K": {"across c, at 300 K": {"pure": 113, "with_defects": 46.8}, "along c, at 300 K": {"pure": 267, "with_defects": 89.2}, "at 200 K": {"pure": 306, "with_defects": 84.0}, "at 400 K": {"pure": 110, "with_defects": 49.1}, "at 600 K": {"pure": 65.5, "with_defects": 36.0}, "with boundaries that limit free paths to 20 nm, at 300 K": {"pure": 23.3, "with_defects": 15.8}, "with boundaries that limit free paths to 100 nm, at 300 K": {"pure": 59.0, "with_defects": 26.7}, "with boundaries that limit free paths to 1000 nm, at 300 K": {"pure": 118, "with_defects": 38.5}}, "below_which_half_of_the_heat_is_carried_by_relaxation_times_at_300_K": {"frequency_THz": {"pure": 4.9}, "free_path_nm": {"pure": 210}}, "mean_scattering_rates_of_phonons_at_300_K_per_ns": {"2 THz": {"by_the_defects": 4.9, "by_their_mass_alone": 0.98, "by_their_bonds_alone": 1.8, "in_the_pure_crystal": 7.8}, "3 THz": {"by_the_defects": 99, "by_their_mass_alone": 7.8, "by_their_bonds_alone": 18, "in_the_pure_crystal": 17}, "4 THz": {"by_the_defects": 370, "by_their_mass_alone": 27, "by_their_bonds_alone": 42, "in_the_pure_crystal": 21}, "6 THz": {"by_the_defects": 150, "by_their_mass_alone": 140, "by_their_bonds_alone": 170, "in_the_pure_crystal": 45}, "8 THz": {"by_the_defects": 150, "by_their_mass_alone": 76, "by_their_bonds_alone": 140, "in_the_pure_crystal": 66}, "12 THz": {"by_the_defects": 110, "by_their_mass_alone": 56, "by_their_bonds_alone": 85, "in_the_pure_crystal": 110}}}, "lowest_resonance": {"frequency_THz": 3.8}, "the_guest's_neighbours": [{"to": "3 N", "distance_Å": 1.99, "stretching_constant_eV_per_Å2": 17.7}, {"to": "1 N", "distance_Å": 2.02, "stretching_constant_eV_per_Å2": 15.4}], "Si's_neighbours_in_the_pure_crystal": [{"to": "4 N", "distance_Å": 1.74, "stretching_constant_eV_per_Å2": 15.6}], "principal_stiffnesses_against_moving_that_atom_alone_eV_per_Å2": {"Zr": [24.5, 31.7, 38.5], "Si in the pure crystal": [31.8, 35.1, 37.2]}}}, "agreement": "At 300 K, 1e20 of these defects per cm³ lower the mean conductivity by 65% in r²SCAN, 65% in HSE06 and 63% in PBEsol. So the methods agree closely on the added resistivity, whose largest value is 1.15 times the smallest. Beside that of the Si that it replaces, the guest's mean stiffness is 10% lower in r²SCAN, 10% lower in HSE06 and 9% lower in PBEsol. In every method the changes of mass and of the bonds scatter about equally. The lowest resonance is at 4.0 THz in r²SCAN, 4.0 THz in HSE06 and 3.8 THz in PBEsol.", "structure": {"host": {"cell_in_Å": {"r²SCAN": {"a": 7.605, "c": 2.906}, "HSE06": {"a": 7.598, "c": 2.902}, "PBEsol": {"a": 7.626, "c": 2.911}}, "sites_in_r²SCAN": [["Si", "6h", 0.1754, 0.406, 0.25], ["N", "2c", 0.3333, 0.6667, 0.25], ["N", "6h", 0.3303, 0.299, 0.25]], "starting_structure": "a measured one from the Crystallography Open Database"}, "the_guest's_place_in_r²SCAN_as_fractions_of_the_cell": [0.158, 0.411, 0.25], "nearby_atoms_in_r²SCAN_in_Å_from_the_guest_with_x_along_a_and_y_in_the_plane_of_a_and_b": [["Zr", 0.0, 0.0, 0.0], ["N", 0.41, 1.96, 0.0], ["N", -0.81, -0.59, 1.72], ["N", -0.81, -0.59, -1.72], ["N", 1.85, -0.8, 0.0], ["N", -2.33, 1.62, 0.0], ["Si", -1.04, 2.82, 0.0], ["Si", 0.14, -0.05, -3.0], ["Si", 0.14, -0.05, 3.0], ["Si", -2.16, -1.6, 1.52], ["Si", -2.16, -1.6, -1.52], ["Si", 2.02, 2.47, 0.0], ["N", -2.02, -2.47, 0.0], ["Si", 2.61, -1.2, 1.47], ["Si", 2.61, -1.2, -1.47], ["N", 0.35, 1.67, -2.9], ["N", 0.35, 1.67, 2.9]]}, "notes": {"on all the methods": ["These values are for this defect alone, spread at random, with no clusters or precipitates. The higher concentrations may be far more than the crystal can dissolve.", "In r²SCAN the defect has less symmetry in the small supercell than in the large one. So where HSE06 and PBEsol split neighbours or stiffnesses that are alike in r²SCAN, that's probably their small supercell's doing.", "Spin–orbit coupling is left out.", "In r²SCAN, the added resistivity at 1e20 per cm³ changes by 1.4% without the finest mesh of wavevectors, by relaxation times, and by 0.17% if the second neighbours' own force constants come from the strain alone.", "Our conductivity of pure β-Si3N4 is about twice the measured one in r²SCAN and HSE06, and 1.5 times in PBEsol. Li and others (1999) found 69 W/(m K) across c and 180 along it, in single grains of a ceramic, and Tatsumi, Togo and Tanaka (arXiv:1612.08480), who quote that, calculated nearly the same. We haven't explained the gap, though fresh force constants in PBEsol gave our own value again within 5%. So our conductivities, and the shares by which defects lower them, may be much too high.", "The pure crystal's own force constants and scattering rates were calculated once beforehand, in 600 core-hours, which the runs below leave out."]}, "run_times": ["r²SCAN relaxation in VASP (84 atoms): 308 s on 16 vCPUs (AMD EPYC).", "r²SCAN force constants in VASP, 3 runs (84 atoms): 1,035 to 6,560 s each on 16 vCPUs (AMD EPYC, Intel Xeon).", "the change in the force constants, and the supercell's stability, 4 runs: 1 to 3 s each on 4 vCPUs (AMD EPYC, Intel Xeon).", "r²SCAN relaxation in VASP (210 atoms): 999 s on 32 vCPUs (AMD EPYC).", "r²SCAN force constants in VASP, 4 runs (210 atoms): 1,144 to 1,915 s each on 32 vCPUs (AMD EPYC, Intel Xeon).", "the T-matrix, and the Boltzmann equation in phono3py, 3 runs: 168 to 184 s each on 16 vCPUs (Intel Xeon).", "the scattering's phase shifts, for any resonances, 3 runs: 68 to 90 s each on 16 vCPUs (AMD EPYC, Intel Xeon).", "HSE06 relaxation in VASP (84 atoms): 481 s on 16 vCPUs (AMD EPYC).", "HSE06 force constants in VASP, 3 runs (84 atoms): 1,072 to 2,136 s each on 16 vCPUs (AMD EPYC, Intel Xeon).", "PBEsol relaxation in VASP (84 atoms): 209 s on 16 vCPUs (Intel Xeon).", "PBEsol force constants in VASP (84 atoms): 850 s on 16 vCPUs (AMD EPYC)."]}